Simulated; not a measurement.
{"formula": "Pb2Nb2O3(SeO3)4", "space_group": "C2/c", "property": "relaxed structure and ground state", "method": {"name": "PBE+D3", "program": "dft", "in_general": "The crystal is relaxed with density functional theory in a plane-wave PAW code, using PBE+D3, with spin. That is PBE, a GGA functional, with the D3(BJ) correction for dispersion forces. DFT starts from a learned potential's guess (PET-MAD or PET-OMat) where that lies near the starting structure, and from the starting structure too where the guess goes far. A few collinear magnetic orders are tried wherever a moment survives, and the relaxation keeps the starting symmetry unless such an order lowers it. All this is at 0 K, for perfectly ordered crystals, without zero-point energy, spin–orbit coupling or a Hubbard U.", "caveats": ["Spin–orbit coupling, which is left out, may narrow this gap. In our tests on 186 insulators with lead, pooled over methods from PBE and r²SCAN to hybrids and G₀W₀, it took 0.3 eV off the gap in the median, and up to 1.4."]}, "structure": {"cell": {"a": 26.755, "b": 7.049, "c": 7.733, "beta": 94.08}, "sites": [["Pb", "8f", 0.2032, 0.1136, 0.3116], ["Nb", "8f", 0.0709, 0.4911, 0.2366], ["Se", "8f", 0.0789, 0.0716, 0.514], ["Se", "8f", 0.188, 0.3913, 0.9377], ["O", "4e", 0, 0.4942, 0.25], ["O", "8f", 0.0735, 0.2275, 0.6899], ["O", "8f", 0.0748, 0.2202, 0.3328], ["O", "8f", 0.0754, 0.4261, 0.0122], ["O", "8f", 0.1402, 0.0163, 0.5307], ["O", "8f", 0.1485, 0.4937, 0.2813], ["O", "8f", 0.2176, 0.2337, 0.8132], ["O", "8f", 0.2331, 0.4343, 0.4537]], "relaxed_in": "PBE+D3", "starting_structure": "a measured one from the Crystallography Open Database", "before_relaxation": {"space_group": "C2/c", "cell": {"a": 26.493, "b": 7.001, "c": 7.686, "beta": 94.5}, "sites": [["Pb", "8f", 0.2024, 0.1119, 0.3125], ["Nb", "8f", 0.071, 0.4913, 0.2371], ["Se", "8f", 0.0787, 0.0733, 0.5139], ["Se", "8f", 0.1888, 0.391, 0.938], ["O", "4e", 0, 0.4969, 0.25], ["O", "8f", 0.074, 0.2281, 0.6875], ["O", "8f", 0.0751, 0.2215, 0.3364], ["O", "8f", 0.0747, 0.4265, 0.0152], ["O", "8f", 0.1396, 0.0171, 0.532], ["O", "8f", 0.1481, 0.4935, 0.2856], ["O", "8f", 0.2171, 0.2339, 0.8131], ["O", "8f", 0.2345, 0.4374, 0.4517]]}}, "values": {"volume_Å3_per_atom": 15.81, "density_g_per_cm3": 5.28, "formation_energy_eV_per_atom": -1.479, "band_gap_eV": 2.75, "least_direct_gap_eV": 2.79, "magnetic_order": "none"}, "measured": ["Measured at an unlisted temperature: a = 26.493 Å, b = 7.001 Å, c = 7.686 Å and β = 94.50° (Li et al., Inorganic Chemistry, 2010; COD 4315915). The relaxed volume is 2.4% larger. In the measured cell, the relaxed fractional coordinates put every atom within 0.05 Å of its measured place."], "notes_on_the_results": {"notes": ["Relaxed Pb₂Nb₂O₃(SeO₃)₄: space group C2/c, 46 atoms in the primitive cell, 15.81 Å³ per atom, 5.28 g/cm³", "Neighbours: Pb has 6 O at 2.42 to 2.81 Å [2 more O at 3.04 to 3.05 Å]. Nb has 6 O at 1.81 to 2.20 Å [NbO₆ octahedron, uneven bonds, angles 81 to 101°]. Se1 and Se2 have 3 O at 1.68 to 1.76 Å [SeO₃ trigonal pyramid]. O1 has 2 Nb at 1.91 Å (179° apart). O2, O3 and O6 have 1 Se at 1.75 to 1.76 Å and 1 Nb at 2.02 to 2.08 Å (Se–O–Nb 132 to 148°). O4 has 2 Nb at 1.81 and 2.20 Å (149° apart). O5, O7 and O8 have 1 Se at 1.68 to 1.72 Å and 2 Pb at 2.42 to 2.81 Å. The shortest Nb–Nb distance is 3.82 Å.", "Formation energy: −1.479 eV per atom, from fcc Pb (space group Fm-3m), bcc Nb (space group Im-3m), trigonal Se (space group P3_121) and O₂ molecules.", "Magnetism: no moments survive from a start with parallel spins.", "Band gap (PBE+D3): 2.75 eV, indirect, from a point near k = (0.62, 0.43, −0.13) to a point near k = (0, 0.25, 0). At their nearest, the two edges' k-points lie 0.24 Å⁻¹ apart. The least direct gap is 2.79 eV, at a point near k = (0.27, 0.39, −0.12). Spin–orbit coupling, which is left out, may narrow this gap. In our tests on 186 insulators with lead, pooled over methods from PBE and r²SCAN to hybrids and G₀W₀, it took 0.3 eV off the gap in the median, and up to 1.4. Here k is in the reciprocal axes of the conventional cell."]}, "run_times": {"this_calculation": ["The learned potential PET-MAD, first guess at the structure, which DFT may not use (46 atoms): 17 s on 4 vCPUs (AMD EPYC).", "PBE+D3 single point, 2 runs (46 atoms): 17 s (64 k-points) and 18 s (15 k-points, spin-polarised) on 16 vCPUs (AMD EPYC).", "PBE+D3 relaxation (46 atoms, 15 k-points, 10 steps): 24 s on 16 vCPUs (Intel Xeon).", "PBE+D3 single point with band energies, 4 runs (46 atoms, 15 k-points): from 11 s (bands at 15 k-points) to 20 s (bands at 27 k-points) on 16 vCPUs (AMD EPYC), summing to 64 s.", "s-dftd3, D3 dispersion energies at several volumes (46 atoms): 2 s on 4 vCPUs (AMD EPYC).", "Together these used 34 vCPU-minutes."]}}